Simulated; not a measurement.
{"formula": "Ba2SrCu2HgO6", "space_group": "P4/mmm", "property": "orbital make-up of the electronic states", "method": {"name": "r²SCAN+U (U = 3 eV on Cu), with Löwdin's projections of the states", "program": "our DFT code", "known_error": "In our tests on eleven compounds of Cr to Ni, VASP's U, which acts on other orbitals than our DFT code's, gave the d states 1 to 9 points more of the valence edge, in one made the lowest empty state another band's, and moved the d states' centre up by up to 0.4 eV and the anion's p down by up to 0.6 in the five where those were compared, while another choice of orbitals often changes a share by 10 to 60% of itself."}, "notes": ["Our DFT code projects the states on free atoms' orbitals, made orthogonal by Löwdin's method, and our own script averages over energy, so counts and shares are approximate.", "A shell's centre is the mean energy of the middle 80% of its filled states, over all its element's atoms, and its marks are the means around their 10% and 90% points. Its count includes its share of the bonds, so a formally empty shell has one too.", "What a shell has below the lowest energy that is counted, as in the 2s bands of N, O and F, is left out, so its count can be short.", "Energies are from the valence-band top, and states are counted down to −12 eV, or −17 for Ba 5p and Hg 5d. A shell may have gaps between its marks, so its centre is a mean and needn't be a level. Weight in a distant band can pull a mark far out, and the centre too.", "The U lowers the filled states of the shell that it acts on and raises the empty ones, so these figures depend on its size.", "The shares of the highest filled and the lowest empty state are means over any states that are degenerate with them. Those within 0.3 eV can differ, since a flatter band nearby can outweigh that state.", "The rest of the states lies in shells that aren't named, such as most elements' outer s, or in no orbital, as between the atoms. Most metals' empty p shells aren't projected on, so their neighbours' counts and shares take in part of that weight.", "The empty d shells of Ba and Sr are projected on for the shares, and not for the counts.", "The d shells of Ba and Sr are wide enough to take in part of the neighbours' states, so their weight in the filled states can be too high.", "These states are calculated without spin–orbit coupling, which would split Ba 5p and Hg 5d.", "The remaining notes are on the crystal's structure and ground state.", "In our tests on ten oxides and oxychlorides of divalent Cu, the gap in r²SCAN with a U missed measured ones by 0.4 eV on average, and was from 1.0 too narrow to 0.4 too wide.", "r²SCAN+U can choose the wrong magnetic order, or give one to a crystal that really has none."], "caution": "The crystal's structure or ground state is in some doubt; see the notes after the results.", "values": {"filled_shells": {"Ba 5p": {"electrons_per_atom": 5.9, "centre_eV": -11.52, "lower_mark_eV": -11.8, "upper_mark_eV": -10.6}, "Cu 3d": {"electrons_per_atom": 9.3, "centre_eV": -3.97, "lower_mark_eV": -5.4, "upper_mark_eV": -1.7}, "Hg 5d": {"electrons_per_atom": 9.6, "centre_eV": -7.65, "lower_mark_eV": -8.0, "upper_mark_eV": -6.6}, "O 2p": {"electrons_per_atom": 5.3, "centre_eV": -2.45, "lower_mark_eV": -5.3, "upper_mark_eV": -0.9}}, "shares_within_0.3_eV_of_the_valence_band_top_percent": {"O 2p": 77, "Cu 3d": 18, "the rest": 4}, "shares_within_0.3_eV_of_the_conduction_band_bottom_percent": {"Cu 3d": 46, "O 2p": 17, "Ba 5d": 10, "the rest": 26}, "shares_of_the_highest_filled_state_percent": {"O 2p": 79, "Cu 3d": 17, "the rest": 3}, "shares_of_the_lowest_empty_state_percent": {"Cu 3d": 67, "O 2p": 13, "Ba 5d": 1, "the rest": 19}}, "structure": {"cell": {"a": 3.911, "c": 13.006}, "sites": [["Ba", "2g", 0, 0, 0.2761], ["Sr", "1a", 0, 0, 0], ["Cu", "2h", 0.5, 0.5, 0.1308], ["Hg", "1d", 0.5, 0.5, 0.5], ["O", "2h", 0.5, 0.5, 0.3482], ["O", "4i", 0, 0.5, 0.1319]], "relaxed_in": "r²SCAN+U (U = 3 eV on Cu)", "starting_structure": "a calculated one from the Alexandria database"}, "ground_state": {"method": "r²SCAN+U", "program": "our DFT code", "energy_above_hull_meV_per_atom": 3, "magnetic_order": "antiferromagnetic"}, "notes_on_the_results": {"notes": ["The highest energy at which Ba 5p holds most of the states is −11.19 eV, and the next band begins 3.00 eV above that.", "The remaining notes are on the crystal's structure and ground state.", "The electrons with a U may settle in several states, and this is the lowest that a search found in this cell."]}, "run_times": {"this_property": ["Our DFT code, r²SCAN+U single point with density of states, 2 runs (24 atoms, 108 k-points, 500-point k-mesh for the density of states, spin-polarised): 44 to 46 s each on 16 vCPUs (AMD EPYC).", "Of these, the runs added for the analysis of the shells (methods run: r²SCAN+U) used 12 vCPU-minutes.", "Of these, the runs added for the analysis of the band edges (methods run: r²SCAN+U) used 12 vCPU-minutes.", "A calculation may also rest on runs that weren't added for it."]}}